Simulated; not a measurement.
{"material": "amorphous As₂₂Te₇₈", "nominal_atomic_percent": {"As": 22.0, "Te": 78.0}, "how_its_cells_were_made": "A learned potential (a NEP) cooled 6 melts of about 100 atoms (starting temperature 1200 K) at 0.7 K/ps, under 0.3 GPa, and another, PET-MAD, annealed them. VASP, in r²SCAN+rVV10 without spin, then relaxed each glass's atoms and volume at 0 K. The melts were cooled under a load, which was chosen to bring six trial glasses near their measured densities. So fast a quench leaves more disorder than a real glass has, and the composition may really crystallise or unmix.", "cells": 6, "density": {"method": "The volume that VASP's r²SCAN+rVV10 gave after the learned potential's quench.", "known_error": "It was about 4% under the measured density in 32 chalcogenide glasses and films.", "g_per_cm3": 5.54}, "thermal_conductivity": {"method": "Calculated by the harmonic theory of Allen and Feldman, in r²SCAN+rVV10 without spin, by our plane-wave PAW DFT code. That relaxed each cell's atoms again at its volume, to 0.003 eV/Å, and found its force constants by perturbation theory, at 300 eV and Γ. They were interpolated to 4×4×4 wavevectors, with the long-ranged forces of the Born charges. Those forces are left out in cells 1, 2, 3, 5 and 6, and the levels there are smeared by 0.05 eV. A mode's diffusivity sums its couplings to the others by the heat flux, and we gave that sum's delta function a Gaussian's standard deviation of 0.26 to 0.27 meV, which is four spacings of the lower half of the modes. The modes have Bose–Einstein statistics, and the structure is frozen at every temperature. Anharmonicity, the long free paths of sound waves, any electrons' heat and a film's interfaces are left out.", "known_error": "It usually reads low, and it failed its check on changes. For about 35 chalcogenide glasses and films at room temperature, it gave a median of about 0.75 of the measured value, and 0.6 to 1.15 for eight in ten. Most bulk selenides read about 0.7, as did Ge₂Sb₂Te₅, the best-measured film, while one laboratory's films and two Te-rich glasses mostly read high. It followed the changes among bulk Ge–Ga–Se glasses, but among like tellurides it did worse than assuming none. Other temperatures are unchecked, and many such glasses soften or crystallise below 600 K.", "numerical_tests": "In tests on about ten chalcogenide cells, another k-point moved the value at 300 K by up to 4%, and the recommended 500 eV by about 1% at most. Leaving out the Born charges' forces lowered it by 2 to 6%. VASP's force constants, with our own sum, gave 7% more in one cell. Twice the atoms moved GeSe₂'s by −1 ± 3%.", "cautions": ["Some of these results are doubtful; see the notes after them."], "at_300_k_w_per_m_k": 0.13, "its_standard_error_over_the_cells": 0.003, "by_cell_at_300_k_w_per_m_k": {"1": 0.128, "2": 0.129, "3": 0.131, "4": 0.136, "5": 0.137, "6": 0.119}, "thermal_diffusivity_at_300_k_mm2_per_s": 0.112, "by_temperature_w_per_m_k": {"100 K": 0.124, "150 K": 0.128, "200 K": 0.129, "250 K": 0.13, "300 K": 0.13, "400 K": 0.131, "500 K": 0.131, "600 K": 0.131}, "notes_on_the_results": {"cautions": ["In cells 2, 4 and 6, some interpolated modes away from Γ are imaginary, and are left out.", "In cell 2, halving or doubling the Gaussian changes the value at 300 K by 18%.", "In cell 2, halving or doubling the Gaussian changes the value at 100 K by 20%.", "Cell 3: Its response to a field was very uneven, or off by over 10% by the program's estimate, so it was run again without the field."]}}, "minimum_thermal_conductivity": {"method": "Cahill and Pohl's formula, for comparison, with the speeds of sound from Voigt's averages of VASP's r²SCAN+rVV10 elastic constants. For those a learned potential proposed how the ions follow a strain.", "known_error": "It reads high. For about 35 chalcogenides, the value at 300 K was a median 1.3 times the measured one, and 1.1 to 2.1 for eight in ten. Such cells' Young's moduli average about 14% under the measured ones, so the speeds are probably a little low.", "longitudinal_and_transverse_speeds_km_per_s": [2.14, 1.14], "at_300_k_w_per_m_k": 0.23, "at_high_temperature_w_per_m_k": 0.23}, "thermodynamics": {"method": "Our harmonic sums over the same r²SCAN+rVV10 modes of our DFT code, at constant volume.", "known_error": "They weren't checked against measurements. They leave out anharmonicity, expansion, the glass transition and the configurational entropy.", "heat_capacity_j_per_g_k": {"100 K": 0.177, "150 K": 0.196, "200 K": 0.203, "250 K": 0.207, "300 K": 0.21, "400 K": 0.212, "500 K": 0.213, "600 K": 0.214}, "vibrational_entropy_at_300_k_j_per_k_and_mole_of_atoms": 49.7, "zero_point_energy_mev_per_atom": 18.2}, "vibrations": {"method": "Our sums over the same harmonic r²SCAN+rVV10 modes and Allen–Feldman diffusivities of our DFT code, with the cells pooled. A participation ratio is 1 where all atoms share a mode's energy equally.", "known_error": "They weren't checked against measurements. In four cells of various glasses, VASP's wavenumbers agreed within about 5 cm⁻¹ (root mean square). So small a cell describes the lowest band poorly, and overstates a localised mode's participation ratio.", "columns": ["per cent of the modes", "their mean diffusivity in mm²/s", "per cent of the conductivity at 300 K", "their mean participation ratio at Γ", "per cent of the infrared intensity at Γ, by the Born charges of cell 4"], "by_wavenumber_per_cm": {"0 to 20": [4.3, 0.409, 16.1, 0.43, 1.8], "20 to 40": [13.6, 0.241, 29.9, 0.48, 6.6], "40 to 60": [16.1, 0.167, 24.4, 0.47, 11.1], "60 to 80": [15.8, 0.116, 16.6, 0.42, 16.3], "80 to 100": [10.9, 0.068, 6.7, 0.32, 12.0], "100 to 120": [5.1, 0.033, 1.5, 0.14, 10.3], "120 to 140": [5.4, 0.024, 1.1, 0.1, 13.4], "140 to 160": [7.5, 0.022, 1.5, 0.12, 9.5], "160 to 180": [7.7, 0.017, 1.1, 0.11, 9.1], "180 to 200": [7.5, 0.012, 0.8, 0.09, 5.7], "200 to 220": [4.2, 0.007, 0.2, 0.06, 3.0], "220 to 240": [1.6, 0.001, 0.0, 0.03, 1.3], "240 to 260": [0.4, 0.001, 0.0, 0.03, 0.0]}}, "run_times": ["r²SCAN+rVV10 relaxation, perturbation theory and Allen–Feldman sums in our DFT code, 5 runs (100 atoms): 2,942 to 3,610 s each on 16 vCPUs (AMD EPYC).", "r²SCAN+rVV10 relaxation, perturbation theory with a field and Allen–Feldman sums in our DFT code, 2 runs (100 atoms): 3,237 to 4,105 s each on 16 vCPUs (AMD EPYC)."]}